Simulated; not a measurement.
{"formula": "Pd2HfGa", "space_group": "Pmmn", "property": "plasma frequency and Fermi velocity", "method": {"name": "r²SCAN", "program": "The DFT code and BoltzTraP2 26.3.1", "known_error": "In our tests on 28 metals, its plasma frequencies missed the measured ones by 13% in the median and were mostly too high, most of all in the magnets Fe and FeSn, at 1.7 and 2.6 times the measured."}, "notes": ["BoltzTraP2 interpolated the bands from 270 irreducible k-points. The sums over the Fermi surface are at 300 K, without spin–orbit coupling. The plasma frequency is Drude's, unscreened. All electrons are taken to have one mean free path λ, which isn't calculated. Correlations that make electrons heavier are left out."], "structure": {"origin_choice": 2, "cell": {"a": 4.723, "b": 5.732, "c": 4.747}, "sites": [["Pd", "4e", 0.25, 0.5029, 0.1811], ["Hf", "2a", 0.25, 0.25, 0.6767], ["Ga", "2b", 0.25, 0.75, 0.6982]], "relaxed_in": "r²SCAN", "starting_structure": "a calculated one from the Alexandria database"}, "values": {"plasma_frequency_eV": 3.48, "rms_fermi_velocity_1e5_m_per_s": 3.56, "resistivity_times_mean_free_path_1e-16_ohm_m2": 16.0, "lowest_plasma_frequency_eV": 3.25, "highest_plasma_frequency_eV": 3.63, "resistivity_times_mean_free_path_along_best_axis_1e-16_ohm_m2": 14.4, "resistivity_times_mean_free_path_along_worst_axis_1e-16_ohm_m2": 18.3}, "ground_state": {"method": "r²SCAN", "program": "dft", "energy_above_hull_meV_per_atom": 29, "magnetic_order": "none"}, "notes_on_the_results": {"notes": ["The plasma frequency is 3.63 eV along c, 3.56 along a and 3.25 along b, with a root mean square of 3.48. On their own k-mesh, these sums have 0.59 states per eV and atom at the Fermi level.", "The resistivity times λ is 14.4 × 10⁻¹⁶ Ω m² along c, 15.9 along a and 18.3 along b, with a harmonic mean of 16.0.", "The remaining notes are on the crystal's structure and ground state.", "Another structure of this formula, one from Alexandria in space group P6_3/mmc, lies 15 meV per atom below the crystal."]}, "run_times": {"this_property": ["r²SCAN single point with band energies (8 atoms, 360 k-points, bands at 112 k-points): 30 s on 4 vCPUs (Intel Xeon).", "r²SCAN single point with band energies, 2 runs (8 atoms, 360 k-points): 8 s (bands at 270 k-points) and 12 s (bands at 320 k-points) on 16 vCPUs (AMD EPYC).", "BoltzTraP2, band interpolation and Boltzmann transport, 2 runs (8 atoms, 5 bands): 3 s (112 irreducible k-points) and 4 s (270 irreducible k-points) on 4 vCPUs (AMD EPYC).", "Together these used 7.8 vCPU-minutes."]}}